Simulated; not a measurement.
{"formula": "Ti4CN3", "space_group": "Pm-3m", "property": "electric field gradients and quadrupole couplings", "method": {"name": "r²SCAN", "program": "dft", "known_error": "In our tests on 74 crystals, 83 quadrupole couplings of various elements lay typically 10% from the measured ones, and within 25% four times in five, though small ones can be far off."}, "notes": ["The gradients are for atoms at rest. Vzz is the tensor's principal value of largest size. A coupling is the size of eQVzz/h, for the isotope's tabulated quadrupole moment Q (Stone, IAEA, INDC(NDS)-0833, 2021). A site's number counts its element's sites in the structure's order."], "caution": "Some of these results are doubtful; see the notes after them.", "structure": {"cell": {"a": 4.254}, "sites": [["Ti", "1a", 0, 0, 0], ["Ti", "3c", 0, 0.5, 0.5], ["C", "1b", 0.5, 0.5, 0.5], ["N", "3d", 0.5, 0, 0]], "relaxed_in": "r²SCAN", "starting_structure": "an ordered model of a disordered alloy, made by putting other elements into a structure from the Materials Project or the Crystallography Open Database and relaxing it with the learned potential PET-OMat"}, "values": {"sites": {"Ti1": {"Vzz_1e21_V_per_m2": 0.0}, "Ti2": {"Vzz_1e21_V_per_m2": -3.8, "asymmetry": 0.0, "isotope": "49Ti", "quadrupole_coupling_size_MHz": 22.7, "highest_NQR_line_MHz": 4.86}, "C": {"Vzz_1e21_V_per_m2": 0.0}, "N": {"Vzz_1e21_V_per_m2": 0.05, "asymmetry": 0.0, "Vzz_axis": "along ⟨100⟩ (towards a neighbouring Ti)", "isotope": "14N", "quadrupole_coupling_size_MHz": 0.022, "highest_NQR_line_MHz": 0.017}}}, "ground_state": {"method": "r²SCAN", "program": "dft", "energy_above_hull_meV_per_atom": 5, "magnetic_order": "none"}, "notes_on_the_results": {"notes": ["At N, a coarser mesh of k-points changes the gradient by 35%.", "Among the atoms of N, Vzz lies along 3 different directions.", "By Löwdin's projections, N's p orbital along the axis of Vzz holds 1.43 electrons, and the two across it 1.43 each on average. These counts move charge from anions to cations, so they compare only between sites with like neighbours, and to about 0.03 electron. In our tests an imbalance of under 0.2 electron followed the gradient poorly.", "At Ti2, a coarser mesh of k-points may change the gradient by up to a quarter, or by 0.04 × 10²¹ V/m² where it is small."]}, "run_times": {"this_property": ["r²SCAN single point with electric field gradients, 2 runs (8 atoms): 8 s (2,916 k-points) and 10 s (5,324 k-points) on 4 vCPUs (AMD EPYC).", "r²SCAN single point (8 atoms, 1,024 k-points): 6 s on 4 vCPUs (AMD EPYC).", "Together these used 96 vCPU-seconds."]}}